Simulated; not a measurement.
{"formula": "Na2Nb2(P2O7)3", "space_group": "P6_3/m", "property": "surface energy and band edges", "of": {"face": "(1 0 -1 1)", "terminations": ["O (out of NbPO2), with 2 O (out of 3 O) at 0.89 Å, P at 1.19 Å, O at 1.65 Å, O at 1.74 Å, O (out of 3 O) at 1.94 Å, O at 2.03 Å, P at 2.13 Å, O at 2.24 Å, NbPO (out of NbPO2) at 2.67 Å and Na at 3.05 Å beneath it as cut", "O (out of NbPO2), with 2 O (out of 3 O) at 0.89 Å, P at 1.19 Å, Na at 1.38 Å, O at 1.65 Å, O at 1.74 Å, O (out of 3 O) at 1.94 Å, O at 2.03 Å, P at 2.13 Å, O at 2.24 Å, NbPO (out of NbPO2) at 2.67 Å and Na at 3.05 Å beneath it as cut"]}, "method": {"name": "r²SCAN on a slab", "program": "dft"}, "notes": ["The cut isn't flat, but goes round some atoms.", "The cut breaks 6.6 Na–O (2.34 to 2.37 Å) and 4.4 Nb–O (1.97 Å) bonds per nm², for the two new faces together.", "The slab's two sides differ, so its energy and stress are their means, and any pair of numbers is in the order of the terminations.", "The slab is bare and stoichiometric. A learned potential (PET-OMat) chose its cut.", "The remaining notes are on the crystal's structure and ground state.", "In a wide-gap oxide of Ti, V, Nb, Ta, Mo or W, the gap in r²SCAN is typically 0 to 15% below the measured edge of absorption, by our tests."], "caution": "Some of these results are doubtful; see the notes after them.", "structure": {"cell": {"a": 9.098, "c": 12.652}, "sites": [["Na", "2a", 0, 0, 0.25], ["Na", "2b", 0, 0, 0], ["Nb", "4f", "1/3", "2/3", 0.0264], ["P", "12i", 0.0223, 0.36, 0.6346], ["O", "6h", 0.4432, 0.3786, 0.25], ["O", "12i", 0.0419, 0.2096, 0.6265], ["O", "12i", 0.1433, 0.5104, 0.5647], ["O", "12i", 0.1612, 0.6771, 0.1134]], "relaxed_in": "r²SCAN", "starting_structure": "a calculated one from the Materials Project", "slab": {"atoms": 186, "thickness_A": 20.1, "surface_cell": {"a": 9.1, "b": 15.58, "gamma": 73.0}}}, "values": {"mean_surface_energy_J_per_m2": null, "ionisation_energy_eV": null, "electron_affinity_eV": null}, "ground_state": {"method": "r²SCAN", "program": "dft", "energy_above_hull_meV_per_atom": 0, "magnetic_order": "none"}, "notes_on_the_results": {"notes": ["As cut, the slab has an electric field inside, from a polar cut or from charge that passes between its sides, and it wasn't relaxed. Another termination of this face needn't have one. Such a field tilts a slab's levels, and makes its energy depend on its thickness. So its figures are unreliable, and none is given as a value."], "on_the_method": {"known_error": "None applies, since it gives no value."}}, "run_times": {"this_property": ["The learned potential PET-OMat, first guess at the structure, which DFT may not use (62 atoms): 17 s on 4 vCPUs (AMD EPYC).", "The learned potential PET-OMat, screening and relaxations of candidate slabs, 6 runs: from 13 s (at most 128 atoms) to 29 min (at most 200 atoms, 6 faces) on 16 vCPUs (AMD EPYC), summing to 65 min.", "r²SCAN single point, 24 runs: from 14 s (62 atoms, 24 k-points) to 17 min (186 atoms, 24 k-points, cell with vacuum) on 16 vCPUs (Intel Xeon), summing to 88 min.", "r²SCAN relaxation in a fixed cell, 6 runs (4 k-points, cell with vacuum): from 2.8 min (124 atoms, 11 steps) to 8.5 min (248 atoms, 10 steps) on 16 vCPUs (Intel Xeon), summing to 35 min.", "r²SCAN single point with band energies, 4 runs: from 19 s (62 atoms, 18 k-points, bands at 1 k-point) to 11 min (310 atoms, 4 k-points, bands at 12 k-points, cell with vacuum) on 16 vCPUs (Intel Xeon), summing to 24 min.", "r²SCAN single point with band energies (62 atoms, 2×2×2 k-mesh, bands at 1 k-point): 35 s on 4 vCPUs (Intel Xeon).", "HSE06 single point (62 atoms, 2×2×2 k-mesh): 31 s on 32 vCPUs (Intel Xeon).", "HSE06 single point, 2 runs (cell with vacuum): 3.6 min (124 atoms, 2 k-points) and 7.2 min (186 atoms, 1 k-point) on 16 vCPUs (Intel Xeon).", "Together these used 60 vCPU-hours.", "These runs were for 7 cuts of its faces together."]}}